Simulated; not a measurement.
{"material": "amorphous SiO₂/largely crystalline HfO₂ with an oxide layer of Tl", "family": "dipole layers between amorphous silica and largely crystalline hafnia", "design": {"dopant": "Tl", "codopant": null, "share": 50}, "added_cations_1e14_per_cm2": {"Tl": 7.26}, "method": "Learned potentials made this structure. NEP89 quenched the two films, and PET-MAD relaxed them, and then, with every mass set to 25 u, melted the middle of the stack at 5000 K, held it at 3200 K for 4.5 ps, cooled it to 1400 K in 9 ps and then to 100 K, and relaxed it. r²SCAN at 500 eV (PAW, Γ point, dipole correction) then relaxed it for up to 12 steps, towards 0.12 eV/Å. Atoms tagged 0 stayed where the potentials put them, and those tagged 2 moved as one body. The undoped stacks' and crystalline oxides' values were calculated beforehand in the DFT code, with the same PAW files. A threshold shift is the vacuum step of a blank, which is the same stack with a layer of HfO₂, less this stack's.", "check_against_measurements": "This method missed its check: for six elements, differences between mean shifts were 0.32 V off, where 0.25 was allowed and predicting no change gives 0.44. That supports a large change's direction, and not its size. The other quantities are unchecked. No measured shift was compared for Tl.", "limits": "There is no silicon channel, gate metal or fixed charge, and the layer was put at the interface by hand. The potentials have no explicit long-range electrostatics. PET-MAD's energies favour large dipoles more than r²SCAN's do, so it probably exaggerates differences between layers. The slab's free faces can set its gap. The melt's height is fixed by an assumed volume for each oxide, which the added thickness mostly repeats.", "note": "This is one small glass. Its step scatters from glass to glass by 0.6 to 1.2 V, depending on the layer, so only the mean of many is a prediction. A state's shares are as the DFT code divides it among the atoms, and another division would give other shares.", "zero_of_the_shifts": "The blank only adds HfO₂ to HfO₂, which should shift nothing, yet its vacuum step lies 0.26 ± 0.05 V from that of the stack with no layer, for an unknown cause. So the zero of these shifts is unsure by about that much, and those from the blank were mostly more negative than the measured ones.", "threshold_shift_of_all_cells_V": {"mean": -1.111, "standard_error": 0.082, "cells": 122, "mean_from_the_stack_with_no_layer": -0.859}, "r2SCAN": {"vacuum_step_hafnia_less_silica_eV": -0.095, "slab_gap_eV": 2.831, "highest_filled_state_shares": {"O": 0.51, "Si": 0.0, "Hf": 0.03, "Tl": 0.46}, "lowest_empty_state_shares": {"O": 0.29, "Si": 0.01, "Hf": 0.09, "Tl": 0.62}, "threshold_shift_V": -1.489, "largest_force_left_eV_per_angstrom": 0.077, "dopants": {"Tl": {"effective_coordination_number": 2.26, "oxygen_bond_angstrom": 2.432, "share_of_its_oxygens_on_Si": 0.25, "share_of_its_oxygens_on_Hf": 0.75}}, "Si_O_Si_bridges": 47, "oxygens_on_one_Si": 2, "O_O_bonds": 0}, "structure_from_the_learned_potentials": {"cell_angstrom": [10.5, 10.5, 29.0], "elements": "O O Si O O O O Si O O O Si O O O Si O Si Si O O O O O O O Si O Si Si O O O Si O O Si O Si O Si O O O O Si O O Si O Si O O O O Si O O Si O O Si Si O O Si Si O Si Si O O O Hf O Hf O Hf Hf Hf Hf Hf O O O O O Hf O O O O O O O Hf O Hf O Hf O Hf O O Hf O Hf O Hf O O O Hf O O O O Hf O O O O O Hf O Hf Hf O O O Hf O Hf O O O O Hf O Hf O O O O Tl Tl O Tl Tl Tl O Tl Tl Tl O O", "tags": "011101100111100111110100110110010101000001100110000011000111101100001101111222121222221211121211222122211122121111222122121211211211111122222121111111111111", "positions_angstrom": [[8.967, 6.445, 8.167], [7.508, 1.138, 12.803], [2.345, 2.874, 11.61], [5.041, 6.811, 9.698], [9.405, 0.626, 8.053], [8.352, 6.255, 12.431], [9.288, 4.957, 10.318], [9.169, 3.607, 6.298], [5.308, 5.463, 5.339], [6.143, 1.883, 10.767], [7.996, 8.947, 12.56], [7.567, 7.546, 11.861], [3.515, 7.747, 11.607], [7.286, 8.563, 7.931], [1.901, 3.538, 7.58], [0.793, 0.396, 11.805], [9.959, 0.09, 12.67], [2.044, 4.368, 8.959], [9.615, 10.363, 9.44], [2.817, 9.457, 9.657], [4.008, 9.13, 7.42], [3.632, 4.715, 9.123], [6.119, 5.39, 7.772], [0.86, 5.498, 8.84], [4.582, 10.22, 11.382], [5.505, 3.025, 13.055], [3.455, 10.267, 8.415], [7.746, 3.671, 11.932], [3.238, 9.293, 11.206], [6.698, 5.622, 6.22], [3.082, 10.198, 5.258], [0.437, 0.38, 10.221], [2.336, 0.606, 7.591], [8.421, 10.455, 12.143], [7.866, 4.524, 5.873], [1.29, 1.851, 12.268], [9.377, 0.523, 6.426], [7.292, 7.122, 5.864], [1.704, 3.716, 5.977], [3.676, 7.601, 5.124], [1.979, 0.696, 5.997], [1.969, 9.808, 12.077], [5.989, 7.425, 12.156], [3.804, 6.419, 7.304], [4.608, 0.813, 8.938], [4.481, 4.335, 13.087], [8.403, 0.1, 10.519], [8.884, 2.026, 5.974], [8.414, 7.812, 8.841], [9.402, 3.874, 7.883], [4.685, 5.792, 8.495], [0.396, 0.261, 5.849], [1.659, 3.655, 10.373], [4.573, 5.208, 14.381], [2.661, 4.949, 5.414], [9.754, 5.168, 8.788], [0.123, 4.007, 5.616], [10.116, 4.388, 12.868], [6.743, 2.455, 12.161], [4.665, 5.234, 11.723], [7.754, 7.555, 10.274], [7.172, 8.71, 6.297], [8.929, 4.786, 11.895], [3.55, 2.046, 10.968], [8.358, 9.813, 5.928], [4.127, 9.036, 5.803], [3.829, 6.07, 5.721], [2.122, 2.226, 5.421], [4.796, 6.774, 11.296], [4.763, 1.114, 10.516], [5.762, 9.239, 5.631], [9.698, 8.781, 9.096], [9.042, 4.499, 18.203], [7.385, 3.161, 18.667], [3.79, 7.89, 16.454], [3.887, 9.413, 22.341], [0.386, 5.532, 23.821], [2.134, 1.577, 23.444], [4.056, 8.483, 18.282], [7.382, 4.169, 22.351], [5.613, 5.815, 19.709], [2.135, 6.829, 23.449], [9.125, 5.58, 21.869], [7.387, 7.977, 23.876], [9.123, 0.329, 21.858], [0.385, 7.975, 23.872], [3.938, 9.681, 20.174], [0.385, 4.166, 22.346], [7.362, 9.699, 20.243], [5.804, 7.22, 18.204], [7.366, 1.724, 20.085], [5.638, 8.299, 22.06], [3.794, 3.014, 16.364], [2.134, 5.578, 21.866], [0.564, 6.904, 19.475], [0.207, 8.53, 18.285], [7.382, 2.724, 23.874], [7.384, 9.415, 22.341], [9.131, 3.053, 22.057], [9.15, 5.826, 19.695], [9.134, 8.299, 22.057], [0.384, 9.414, 22.342], [7.379, 0.282, 23.815], [5.764, 1.956, 18.111], [7.382, 8.419, 18.699], [0.341, 9.682, 20.174], [9.13, 1.579, 23.443], [5.633, 3.053, 22.06], [2.123, 0.481, 19.696], [5.636, 5.581, 21.867], [3.887, 1.676, 19.84], [0.437, 3.208, 16.347], [0.347, 3.116, 18.365], [2.075, 1.852, 18.142], [3.886, 0.279, 23.814], [2.136, 3.05, 22.054], [0.385, 2.722, 23.866], [9.146, 0.615, 19.746], [5.632, 0.33, 21.856], [3.885, 7.974, 23.871], [7.394, 4.454, 20.226], [2.135, 8.3, 22.057], [7.406, 6.95, 20.107], [5.636, 6.828, 23.454], [0.482, 8.015, 16.431], [3.911, 3.126, 18.347], [5.633, 1.575, 23.444], [2.137, 9.469, 18.255], [3.912, 4.441, 20.208], [0.377, 0.282, 23.814], [5.614, 0.584, 19.732], [9.034, 2.004, 18.174], [2.136, 5.645, 19.807], [9.032, 9.744, 18.227], [2.161, 4.445, 18.233], [0.377, 1.682, 19.915], [7.382, 5.532, 23.831], [9.134, 6.83, 23.453], [3.882, 2.722, 23.873], [3.885, 4.166, 22.348], [2.132, 0.327, 21.861], [0.338, 4.435, 20.175], [3.885, 5.532, 23.823], [3.691, 6.908, 19.524], [2.175, 8.751, 14.999], [1.973, 1.538, 15.679], [5.683, 4.445, 18.26], [2.431, 5.065, 15.771], [5.801, 7.008, 15.458], [9.496, 6.326, 15.841], [2.928, 3.768, 12.835], [1.199, 6.156, 12.897], [9.052, 3.109, 15.056], [5.459, 1.385, 15.678], [8.952, 7.224, 18.133], [5.721, 9.737, 18.179]]}, "structure_after_r2SCAN": {"cell_angstrom": [10.5, 10.5, 29.0], "elements": "O O Si O O O O Si O O O Si O O O Si O Si Si O O O O O O O Si O Si Si O O O Si O O Si O Si O Si O O O O Si O O Si O Si O O O O Si O O Si O O Si Si O O Si Si O Si Si O O O Hf O Hf O Hf Hf Hf Hf Hf O O O O O Hf O O O O O O O Hf O Hf O Hf O Hf O O Hf O Hf O Hf O O O Hf O O O O Hf O O O O O Hf O Hf Hf O O O Hf O Hf O O O O Hf O Hf O O O O Tl Tl O Tl Tl Tl O Tl Tl Tl O O", "tags": "011101100111100111110100110110010101000001100110000011000111101100001101111222121222221211121211222122211122121111222122121211211211111122222121111111111111", "positions_angstrom": [[8.967, 6.445, 8.167], [7.506, 1.151, 12.797], [2.33, 2.851, 11.613], [5.032, 6.786, 9.715], [9.405, 0.626, 8.053], [8.381, 6.258, 12.424], [9.288, 4.945, 10.313], [9.169, 3.607, 6.298], [5.308, 5.463, 5.339], [6.116, 1.899, 10.785], [7.974, 8.951, 12.546], [7.572, 7.535, 11.862], [3.512, 7.743, 11.614], [7.286, 8.563, 7.931], [1.901, 3.538, 7.58], [0.788, 0.385, 11.81], [9.946, 0.07, 12.653], [2.042, 4.365, 8.966], [9.615, 10.364, 9.445], [2.829, 9.452, 9.66], [4.008, 9.13, 7.42], [3.633, 4.706, 9.106], [6.119, 5.39, 7.772], [0.86, 5.498, 8.84], [4.588, 10.208, 11.384], [5.496, 3.026, 13.087], [3.455, 10.267, 8.415], [7.704, 3.698, 11.903], [3.238, 9.289, 11.216], [6.698, 5.622, 6.22], [3.082, 10.198, 5.258], [0.441, 0.37, 10.22], [2.336, 0.606, 7.591], [8.405, 10.456, 12.137], [7.866, 4.524, 5.873], [1.26, 1.846, 12.266], [9.377, 0.523, 6.426], [7.292, 7.122, 5.864], [1.704, 3.716, 5.977], [3.676, 7.601, 5.124], [1.979, 0.696, 5.997], [1.973, 9.809, 12.088], [5.997, 7.394, 12.154], [3.804, 6.419, 7.304], [4.608, 0.813, 8.938], [4.451, 4.318, 13.13], [8.396, 0.105, 10.509], [8.884, 2.026, 5.974], [8.414, 7.812, 8.841], [9.402, 3.874, 7.883], [4.685, 5.792, 8.495], [0.396, 0.261, 5.849], [1.663, 3.647, 10.372], [4.492, 5.161, 14.447], [2.661, 4.949, 5.414], [9.754, 5.168, 8.788], [0.123, 4.007, 5.616], [10.097, 4.326, 12.864], [6.728, 2.471, 12.176], [4.637, 5.227, 11.769], [7.754, 7.554, 10.27], [7.172, 8.71, 6.297], [8.928, 4.774, 11.897], [3.514, 2.006, 10.957], [8.358, 9.813, 5.928], [4.127, 9.036, 5.803], [3.829, 6.07, 5.721], [2.122, 2.226, 5.421], [4.783, 6.758, 11.319], [4.756, 1.105, 10.524], [5.762, 9.239, 5.631], [9.697, 8.783, 9.084], [9.061, 4.413, 18.49], [7.379, 3.077, 18.973], [3.816, 7.905, 16.701], [3.882, 9.348, 22.642], [0.38, 5.467, 24.122], [2.129, 1.512, 23.745], [4.059, 8.417, 18.563], [7.377, 4.104, 22.652], [5.598, 5.742, 20.0], [2.13, 6.764, 23.75], [9.12, 5.514, 22.17], [7.382, 7.912, 24.176], [9.118, 0.263, 22.159], [0.38, 7.91, 24.172], [3.941, 9.605, 20.463], [0.38, 4.101, 22.647], [7.359, 9.63, 20.538], [5.795, 7.14, 18.496], [7.358, 1.66, 20.388], [5.633, 8.234, 22.361], [3.782, 2.947, 16.659], [2.129, 5.513, 22.166], [0.55, 6.825, 19.798], [0.212, 8.446, 18.612], [7.377, 2.659, 24.174], [7.379, 9.35, 22.642], [9.126, 2.988, 22.358], [9.142, 5.738, 19.997], [9.129, 8.234, 22.358], [0.379, 9.349, 22.643], [7.374, 0.217, 24.116], [5.746, 1.877, 18.414], [7.375, 8.335, 19.006], [0.337, 9.61, 20.475], [9.125, 1.513, 23.744], [5.628, 2.987, 22.36], [2.128, 0.394, 20.008], [5.631, 5.516, 22.168], [3.887, 1.61, 20.163], [0.461, 3.009, 16.619], [0.338, 3.022, 18.661], [2.099, 1.763, 18.455], [3.881, 0.214, 24.115], [2.131, 2.984, 22.355], [0.38, 2.657, 24.167], [9.136, 0.533, 20.044], [5.627, 0.264, 22.156], [3.88, 7.908, 24.172], [7.395, 4.387, 20.512], [2.13, 8.234, 22.358], [7.395, 6.881, 20.409], [5.631, 6.763, 23.755], [0.524, 7.886, 16.771], [3.899, 3.05, 18.669], [5.628, 1.51, 23.745], [2.133, 9.384, 18.573], [3.899, 4.366, 20.491], [0.372, 0.216, 24.115], [5.61, 0.507, 20.037], [9.022, 1.914, 18.472], [2.12, 5.562, 20.104], [9.039, 9.655, 18.531], [2.139, 4.374, 18.506], [0.372, 1.608, 20.195], [7.376, 5.467, 24.132], [9.128, 6.764, 23.754], [3.876, 2.656, 24.174], [3.88, 4.1, 22.649], [2.127, 0.261, 22.162], [0.335, 4.35, 20.468], [3.88, 5.466, 24.124], [3.666, 6.824, 19.774], [2.149, 8.49, 15.194], [2.013, 1.305, 16.059], [5.677, 4.372, 18.557], [2.361, 4.81, 15.957], [5.73, 6.859, 15.693], [9.506, 6.246, 16.176], [2.917, 3.728, 12.842], [1.22, 6.046, 13.013], [9.131, 3.019, 15.244], [5.484, 1.405, 15.944], [8.945, 7.133, 18.435], [5.72, 9.663, 18.477]]}, "run_times": ["melt and quench of 2 cells with the learned potential PET-MAD, 64 runs (156 atoms): 1,839 to 5,260 s each on 4 vCPUs (AMD EPYC, Intel Xeon).", "r²SCAN relaxation, 122 runs (156 atoms): 89 to 1,435 s each on 16 vCPUs (AMD EPYC, Intel Xeon).", "HSE06 single point, 4 runs (156 atoms): 441 to 870 s each on 16 vCPUs (AMD EPYC, Intel Xeon)."]}